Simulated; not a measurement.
{"formula": "C15H19NO4", "space_group": "P-1", "property": "band gap", "method": {"name": "HSE06, without phonons or spin–orbit coupling, but for the values that name the coupling", "program": "dft", "known_error": "In our tests on crystals of molecules or rare-gas atoms, HSE06's gap was 2 to 4.6 eV narrower than our G₀W₀'s and 3.8 narrower than one measured band gap, though 0.3 above one edge of absorption."}, "notes": ["Coordinates of k are in the reciprocal axes of the conventional cell."], "values": {"band_gap_eV": 4.34, "gap_type": "indirect", "valence_top_at": "zone-boundary point k = (0.5, −0.5, 0)", "conduction_bottom_at": "Γ", "least_direct_gap_eV": 4.42, "least_direct_gap_at": "zone-boundary point k = (0.5, −0.5, 0)", "band_gap_with_spin_orbit_eV": 4.34}, "structure": {"cell": {"a": 7.205, "b": 8.173, "c": 11.488, "alpha": 100.84, "beta": 97.22, "gamma": 104.3}, "sites": [["C", "2i", -0.0054, 0.1835, 0.0836], ["C", "2i", 0.0176, 0.6255, 0.183], ["C", "2i", 0.0806, 0.7975, 0.4407], ["C", "2i", 0.077, 0.2781, 0.0028], ["C", "2i", 0.1137, 0.1514, 0.1763], ["C", "2i", 0.1431, 0.6374, 0.3971], ["C", "2i", 0.1948, 0.6261, 0.2709], ["C", "2i", 0.279, 0.3414, 0.0187], ["C", "2i", 0.2934, 0.9513, 0.8519], ["C", "2i", 0.3128, 0.6241, 0.4871], ["C", "2i", 0.3152, 0.2136, 0.1896], ["C", "2i", 0.3879, 0.7556, 0.269], ["C", "2i", 0.3978, 0.3088, 0.1119], ["C", "2i", 0.4471, 0.2538, 0.6369], ["C", "2i", 0.5002, 0.761, 0.4884], ["H", "2i", 0.0252, 0.0899, 0.4337], ["H", "2i", 0.0168, 0.5283, 0.3926], ["H", "2i", 0.0513, 0.0752, 0.2362], ["H", "2i", 0.1956, 0.7577, 0.0873], ["H", "2i", 0.2129, 0.4957, 0.2438], ["H", "2i", 0.2475, 0.0665, 0.8418], ["H", "2i", 0.259, 0.858, 0.7648], ["H", "2i", 0.2752, 0.6336, 0.577], ["H", "2i", 0.331, 0.4946, 0.4583], ["H", "2i", 0.3401, 0.4135, 0.9563], ["H", "2i", 0.315, 0.152, 0.6357], ["H", "2i", 0.3713, 0.8871, 0.2847], ["H", "2i", 0.4069, 0.1867, 0.2616], ["H", "2i", 0.4282, 0.7261, 0.1801], ["H", "2i", 0.3803, 0.2515, 0.4485], ["H", "2i", 0.4489, 0.9883, 0.8866], ["H", "2i", 0.4125, 0.3772, 0.6642], ["H", "2i", 0.4453, 0.6413, 0.8763], ["H", "2i", 0.4827, 0.89, 0.5222], ["O", "2i", 0.0142, 0.8001, 0.5427], ["O", "2i", 0.0896, 0.9158, 0.3874], ["O", "2i", 0.1474, 0.444, 0.8034], ["O", "2i", 0.2028, 0.873, 0.9386], ["N", "2i", 0.055, 0.7016, 0.0896]], "relaxed_in": "r²SCAN+rVV10", "starting_structure": "a measured one from the Crystallography Open Database"}, "ground_state": {"method": "r²SCAN+rVV10", "program": "dft", "energy_above_hull_meV_per_atom": 141, "band_gap_eV": 3.54, "magnetic_order": "none"}, "notes_on_the_results": {"notes": ["Spin–orbit coupling doesn't change the gap in r²SCAN on this structure, and so is taken not to change HSE06's.", "The remaining notes are on the crystal's structure and ground state.", "Its volume ends 6% smaller than in the measured structure from which it began. The calculation leaves out thermal and zero-point expansion."]}, "run_times": {"this_property": ["HSE06 single point with band energies (78 atoms, 12 k-points, bands at 7 k-points): 46 s on 32 vCPUs (Intel Xeon).", "r²SCAN single point, 2 runs (78 atoms): 21 s (18 k-points) and 21 s (75 k-points) on 16 vCPUs.", "r²SCAN single point with band energies, 3 runs (78 atoms, 18 k-points): from 19 s (bands at 15 k-points) to 2.2 min (bands at 66 k-points) on 16 vCPUs, summing to 2.9 min.", "r²SCAN+SOC single point with band energies (78 atoms, 18 k-points, with a search for the band edges over many further k-points): 22 s on 16 vCPUs (AMD EPYC).", "Together these used 88 vCPU-minutes.", "Of these, the runs added for a study of the band edges with spin–orbit coupling (methods run: r²SCAN, r²SCAN+SOC) used 63 vCPU-minutes.", "A calculation may also rest on runs that weren't added for it."]}}